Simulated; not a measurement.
{"formula": "VCr5", "space_group": "Cmmm", "property": "magnetic ground state among collinear orders", "method": {"name": "r²SCAN", "program": "dft", "known_error": "On metals of V to Ni other than oxides and halides in our tests, it told rightly whether a magnet has a net moment or is an antiferromagnet in 82 of 96, made strong magnets' net moments 14% too large on average, and gave moments to 13 of 22 that have no magnetic order. Its competing phases and elements may have used any of our builds. Put on one zero, their energies agreed within 0.13 meV per atom in nine of ten, but about one magnetic run in fifty ended in another state."}, "notes": ["The moments are spins alone, and a site's is that within a sphere whose radius is about 0.4 of its atom's shortest bond.", "A label such as Cr1 counts that element's sites, in the structure's order.", "Moments that are too large can reverse the polarisation's sign, as they do in iron.", "r²SCAN puts the magnetic metals Cr, Fe and Co too low in energy beside many of their compounds, so one that has been made can seem unstable, most of all where that element is among its competing phases.", "In our tests r²SCAN made most magnetic metals' net moments too large, a few by over half. A weak moment can be several times too large, and even a large one may not be real."], "caution": "Some of these results are doubtful; see the notes after them.", "values": {"magnetic_order": "ferrimagnetic", "kind_of_order_is_decided_in_this_method": true, "net_moment_μB_per_formula_unit": 0.44, "magnetisation_T": 0.066, "site_moments_μB": {"V": -1.47, "Cr1": 2.21, "Cr2": -2.44, "Cr3": 2.33}, "spin_polarisation_at_fermi_level_percent": -53, "list_of_orders": [{"order": "the ground state's order (spins opposed in all of the Cr2–Cr3 pairs at 2.55 Å)", "energy_meV_per_magnetic_atom": -263}, {"order": "spins opposed in 2/3 of the Cr2–Cr3 pairs at 2.55 Å", "energy_meV_per_magnetic_atom": -88}, {"order": "no moments", "energy_meV_per_magnetic_atom": 0}]}, "structure": {"cell": {"a": 4.187, "b": 12.621, "c": 2.938}, "sites": [["V", "2a", 0, 0, 0], ["Cr", "2c", 0.5, 0, 0.5], ["Cr", "4i", 0, 0.3328, 0], ["Cr", "4j", 0, 0.1677, 0.5]], "relaxed_in": "r²SCAN", "starting_structure": "a calculated one from the Alexandria database"}, "ground_state": {"method": "r²SCAN", "program": "dft", "energy_above_hull_meV_per_atom": 14}, "notes_on_the_results": {"notes": ["By their coarse meshes of k-points, the list's energies can be several meV off.", "The polarisation is averaged over about 0.1 eV, and is negative since it favours the minority spin.", "Spins are opposed in all of the Cr2–Cr3 pairs at 2.55 Å and in all of the Cr1–V pairs at 2.56 Å.", "This is the lowest state found from 45 collinear starts. The list's distances and energies, per V or Cr atom, are from rougher runs with fewer k-points, on one structure close to the final one. With the two compared states relaxed and with the full k-points, this state lies 154 meV per V or Cr atom below the state without moments."]}}